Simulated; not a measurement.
{"formula": "Cs3KAu2H6", "space_group": "P-3m1", "property": "electric field gradients and quadrupole couplings", "method": {"name": "r²SCAN+rVV10", "program": "dft", "known_error": "These runs use's own PAW data, which differ from the ground state's."}, "notes": ["The gradients are for atoms at rest. Vzz is the tensor's principal value of largest size. A coupling is the size of eQVzz/h, for the isotope's tabulated quadrupole moment Q (Stone, IAEA, INDC(NDS)-0833, 2021). A site's number counts its element's sites in the structure's order.", "Spin–orbit coupling is left out, which can move the gradients at and beside Au. In our tests it moved some heavy elements' by next to nothing, and Bi's in Bi₂Se₃ by over half.", "Our tests had no ²H.", "The remaining notes are on the crystal's structure and ground state.", "The gap in r²SCAN+rVV10 is typically 20 to 30% too narrow, by our tests."], "structure": {"cell": {"a": 6.666, "c": 7.346}, "sites": [["Cs", "1a", 0, 0, 0], ["Cs", "2d", "1/3", "2/3", 0.2592], ["K", "1b", 0, 0, 0.5], ["Au", "2d", "1/3", "2/3", 0.7293], ["H", "6i", 0.1847, 0.8153, 0.7256]], "relaxed_in": "r²SCAN+rVV10", "starting_structure": "a calculated one from the Alexandria database"}, "values": {"sites": {"Cs1": {"Vzz_1e21_V_per_m2": -0.34, "asymmetry": 0.0, "isotope": "133Cs", "quadrupole_coupling_size_MHz": 0.028, "highest_NQR_line_MHz": 0.006}, "Cs2": {"Vzz_1e21_V_per_m2": 9.03, "asymmetry": 0.0, "isotope": "133Cs", "quadrupole_coupling_size_MHz": 0.749, "highest_NQR_line_MHz": 0.16}, "K": {"Vzz_1e21_V_per_m2": 1.06, "asymmetry": 0.0, "isotope": "39K", "quadrupole_coupling_size_MHz": 1.55, "highest_NQR_line_MHz": 0.773}, "Au": {"Vzz_1e21_V_per_m2": 97.7, "asymmetry": 0.0, "Vzz_axis": "along c", "isotope": "197Au", "quadrupole_coupling_size_MHz": 1292, "highest_NQR_line_MHz": 646}, "H": {"Vzz_1e21_V_per_m2": 0.91, "asymmetry": 0.17, "isotope": "2H", "quadrupole_coupling_size_MHz": 0.063, "highest_NQR_line_MHz": 0.05}}}, "ground_state": {"method": "r²SCAN+rVV10", "program": "dft", "energy_above_hull_meV_per_atom": 51, "magnetic_order": "none"}, "notes_on_the_results": {"notes": ["By Löwdin's projections in the DFT code, Au's d orbitals hold 9.66 electrons, and dxy + dx²−y² − (dxz + dyz)/2 − dz² is −0.04, with z along the axis of Vzz. These counts move charge from anions to cations, so they compare only between sites with like neighbours, and to about 0.03 electron. A positive imbalance makes Vzz more positive, but uneven p orbitals, which aren't counted, often outweigh it.", "The gradient at Au is less sure than the known error says. Those of linear gold(I) were 11 to 38% too small, and those of square-planar gold(III) up to 1.9 mm/s off, most of all where the measured one is near zero."]}, "run_times": {"this_property": ["r²SCAN+rVV10 single point with electric field gradients (12 atoms, 144 k-points): 20 s on 4 vCPUs (Intel Xeon).", "r²SCAN+rVV10 single point (12 atoms, 144 k-points): 19 s on 4 vCPUs (Intel Xeon).", "Together these used 2.6 vCPU-minutes."]}}